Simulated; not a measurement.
{"reaction": "Hf(NHMe)(OMe)3 → HfH(OMe)3 + HN=CH2", "what": "β-Hydride elimination from NHMe in trimethoxo(methylamido)hafnium, in the gas", "ligands": {"NHMe": "methylamido", "OMe": "methoxo"}, "about": "Each species is calculated as one uncharged molecule in vacuum, in its lowest form found, whatever its form in a real solid, liquid or vapour. Molecules are chosen to fill series, and some have never been made.", "series": ["β-Hydride elimination from NHMe in M(NHMe)(OMe)3, in the gas", "β-Hydride elimination from X in Hf(OMe)3X, in the gas", "β-Hydride elimination from NHMe in Hf(NHMe)Z3, in the gas"], "method": {"program": "The DFT code, in Gaussian basis sets, with all electrons and scalar relativity (X2C).", "structures": "Shapes, conformers and spins were searched with the learned potential OrbMol-v2. The lowest few of each spin were then relaxed in PBE0-D3(BJ), which also gave the harmonic vibrations. That used x2c-TZVPPall on C and H, and the energies' basis on other atoms.", "energies": "Single points on those structures, each with a search for lower electronic states, in x2c-TZVPPall (quadruple zeta from K on) with added diffuse functions, and with no counterpoise correction. Open shells are unrestricted, and so is a singlet where that lowers it. Each species has the spin that is lowest in ωB97M-V, which is the main method. ωB97M(2) is a double hybrid.", "CCSD(T)": "On restricted Hartree–Fock orbitals, in x2c-TZVPPall, plus MP2's change on going to x2c-QZVPPall with added diffuse functions. Hf to Hg instead have cc-pwCVTZ-PP and cc-pwCVQZ-PP, with core potentials. The valence is correlated, with any shells just under it, and the rest is frozen. It isn't extrapolated to a complete basis.", "thermal_terms": "An ideal gas at 1 bar, of rigid rotors with PBE0-D3(BJ)'s unscaled harmonic vibrations. The entropy of modes under about 100 cm⁻¹ is damped by Grimme's formula. Only one conformer counts, so entropies and free energies of floppy molecules are rough. All the methods share these terms, and the spin–orbit shift.", "charges_and_bond_orders": "Intrinsic charges and spin populations come from the DFT code's own form of intrinsic atomic orbitals, and bond orders are Wiberg–Mayer indices in similar orbitals.", "spin_orbit_coupling": "Its shift is that of self-consistent two-component PBE0, in a triple-zeta basis with spin–orbit core potentials on heavy atoms. A light degenerate radical has its first-order lowering instead, and a free F, Cl or Br atom has its hydride's shift plus that lowering (an atom's from the DFT code's built-in PBE atom)."}, "check_against_measurements": "This kind of step is unchecked, as the check had no such case. On 16 measured enthalpies of reductive elimination (of H2, CH4, SiH4 or a halogen, mostly from groups 13 and 14), ωB97M-V is off by a mean of 11 kJ/mol (3.7%), and passes the marks that were set beforehand.", "check_of_the_search": "Of 139 random reactions that were searched again, with 2.5 times the effort and other random starts, 0 of 263 species and 2 of 32 saddles came out over 4 kJ/mol lower. The largest fall in a barrier was 41 kJ/mol (13%). The reaction enthalpies moved by a mean of 0.1 kJ/mol (0.04%). That leaves out 1 whose repeat hadn't ended.", "products_less_reactants": {"enthalpy_at_298_K_kJ_per_mol": {"ωB97M-V": 191.1, "PBE0-D3(BJ)": 205.2, "r²SCAN-D4": 202.7, "ωB97M(2)": 194.2, "CCSD(T)": 193.2}, "agreement": "The 5 values agree on its sign. They span 14 kJ/mol, or 7% of ωB97M-V's.", "its_parts_kJ_per_mol": {"ωB97M-V electronic energy": 208.2, "spin–orbit shift": -0.1, "PBE0-D3(BJ) zero-point energy": -17.1, "heating to 298 K": 0.1}, "PBE0-D3(BJ)_entropy_at_298_K_J_per_mol_K": 145, "ωB97M-V_Gibbs_energy_at_1_bar_kJ_per_mol": {"298 K": 148, "500 K": 116, "700 K": 84}, "D3(BJ)_dispersion's_part_of_PBE0's_value_kJ_per_mol": 8.5}, "barrier": {"path": "One step, in the reactant's spin, in which a hydrogen moves from the ligand's β carbon to the centre, through a four-membered ring. No other mechanism was searched, and one may be faster.", "search": "It's the lowest found in 40 tries with the learned potential OrbMol-v2, refined in PBE0-D3(BJ). It was followed downhill to both sides in PBE0-D3(BJ) too.", "check_against_measurements": "This reaction counts as unchecked, as the check had too few cases like it. A check on 9 measured activation energies (of β-hydride elimination from alkyls of B, Al and Ga, and of the decay of SiH4, Si2H6 and GeH4) missed its marks, as only 5 gave a saddle in PBE0. With ωB97M-V added for such saddles, 9 of the same cases give one, and ωB97M-V is off by a mean of 10 kJ/mol (6.3%), and most on Si2H6, whose saddle lies under its products. Its changes between like molecules are 83% off, and too few are clear for a verdict.", "notes": ["In enthalpy the saddle lies below the separate products, so parting those takes more than this barrier."], "from_the_separate_reactants_to_the_saddle_without_tunnelling": {"enthalpy_at_298_K_kJ_per_mol": {"ωB97M-V": 176.3, "PBE0-D3(BJ)": 183.6, "r²SCAN-D4": 173.3, "ωB97M(2)": 178.0, "CCSD(T)": 180.4}, "agreement": "The 5 values agree on its sign. They span 10 kJ/mol, or 6% of ωB97M-V's.", "its_parts_kJ_per_mol": {"ωB97M-V electronic energy": 190.4, "spin–orbit shift": 0.0, "PBE0-D3(BJ) zero-point energy": -10.3, "heating to 298 K": -3.9}, "PBE0-D3(BJ)_entropy_at_298_K_J_per_mol_K": -28, "ωB97M-V_Gibbs_energy_at_1_bar_kJ_per_mol": {"298 K": 185, "500 K": 188, "700 K": 191}, "D3(BJ)_dispersion's_part_of_PBE0's_value_kJ_per_mol": -3.3}, "saddle_in_PBE0-D3(BJ)": {"imaginary_wavenumber_cm⁻¹": 121, "breaking": [{"bond": "C–H", "length_Å": 2.032, "order": 0.17}, {"bond": "Hf–N", "length_Å": 2.407, "order": 0.32}], "forming": [{"bond": "Hf–H", "length_Å": 1.912, "order": 0.61}], "moving_hydrogen's_intrinsic_charge_e": -0.32, "centre's_intrinsic_charge_e": 1.44, "atoms_Å": "Hf 0.000 0.000 0.000; C -0.909 0.850 2.439; N 0.248 0.286 2.377; H -1.799 0.227 2.385; H -1.359 1.249 0.498; H -1.073 1.893 2.710; H 1.005 0.953 2.504; C 2.930 1.071 -0.659; O 1.801 0.723 0.074; H 3.284 2.065 -0.365; H 3.744 0.360 -0.481; H 2.722 1.090 -1.735; C -0.834 0.150 -3.172; O -0.374 0.117 -1.868; H -0.024 0.406 -3.863; H -1.240 -0.824 -3.468; H -1.626 0.898 -3.285; C -0.292 -2.974 1.172; O -0.456 -1.831 0.402; H -1.251 -3.488 1.297; H 0.402 -3.673 0.693; H 0.099 -2.728 2.166"}}, "rates": {"method": "Transition-state theory for this one path, with no tunnelling or recrossing. It's capped where the step or its reverse would outrun the collisions of hard spheres 5 Å across. It's the forward rate alone, in the high-pressure limit, so a small molecule at a reactor's pressure can be far slower, and a surface far faster. The rates aren't checked against measurements, and an error of 10 kJ/mol changes one 8-fold at 300 °C. The methods share their entropies, whose error can be tenfold too, and isn't in the spread.", "200 °C": {"log10_of_the_rate_per_s": {"ωB97M-V": -7.7, "PBE0-D3(BJ)": -8.5, "r²SCAN-D4": -7.4, "ωB97M(2)": -7.9, "CCSD(T)": -8.2}, "spread_across_methods_in_powers_of_ten": 1.1, "in_ωB97M-V": {"set_by": "the saddle", "ΔH_kJ_per_mol": 175, "log10_of_the_prefactor_of_exp(−ΔH/RT)_per_s": 11.6}}, "300 °C": {"log10_of_the_rate_per_s": {"ωB97M-V": -4.2, "PBE0-D3(BJ)": -4.8, "r²SCAN-D4": -3.9, "ωB97M(2)": -4.3, "CCSD(T)": -4.5}, "spread_across_methods_in_powers_of_ten": 0.9, "in_ωB97M-V": {"set_by": "the saddle", "ΔH_kJ_per_mol": 175, "log10_of_the_prefactor_of_exp(−ΔH/RT)_per_s": 11.8}}, "400 °C": {"log10_of_the_rate_per_s": {"ωB97M-V": -1.6, "PBE0-D3(BJ)": -2.2, "r²SCAN-D4": -1.4, "ωB97M(2)": -1.8, "CCSD(T)": -2.0}, "spread_across_methods_in_powers_of_ten": 0.8, "in_ωB97M-V": {"set_by": "the saddle", "ΔH_kJ_per_mol": 175, "log10_of_the_prefactor_of_exp(−ΔH/RT)_per_s": 11.9}}}, "species": [{"species": "Hf(NHMe)(OMe)3", "name": "trimethoxo(methylamido)hafnium", "formula": "C4H13HfNO3", "spin": "singlet", "starts_relaxed": {"by the learned potential": 32, "by DFT, until clearly higher": 1}, "in_PBE0-D3(BJ)": {"bonds_to_the_centre": [{"ligand": "NHMe", "count": 1, "distances_Å": {"Hf–N": 2.032}, "bond_order": 0.97, "relaxed_force_constant_N_per_m": 311, "ligand's_intrinsic_charge_e": -0.38}, {"ligand": "OMe", "count": 3, "distances_Å": {"Hf–O": 1.915}, "bond_order": 1.0, "relaxed_force_constant_N_per_m": 397, "ligand's_intrinsic_charge_e": -0.38}], "angles_degrees": {"N–Hf–O": [106, 108, 110], "O–Hf–O": [108, 112, 114]}, "centre's_charge_e": {"intrinsic": 1.54, "Bader": 2.63}, "dipole_moment_D": 0.32, "highest_filled_level_eV": -6.23, "orbital_gap_eV": 5.92, "zero_point_energy_kJ_per_mol": 464.5, "entropy_at_298_K_J_per_mol_K": 552, "strongest_harmonic_infrared_bands_[cm⁻¹,km/mol]": [[489, 157], [1225, 1348], [2997, 285], [3003, 208], [3064, 161]], "atoms_Å": "Hf 0.000 0.000 0.000; C -2.129 1.276 1.910; N -0.749 1.163 1.489; H -2.285 0.952 2.946; H -2.766 0.644 1.284; H -2.515 2.298 1.819; H -0.143 1.748 2.046; C 3.176 0.679 -0.495; O 1.837 0.508 -0.179; H 3.610 1.485 0.105; H 3.746 -0.235 -0.299; H 3.300 0.939 -1.552; C -1.799 0.518 -2.719; O -1.044 0.311 -1.578; H -1.159 0.774 -3.571; H -2.367 -0.382 -2.981; H -2.510 1.338 -2.573; C -0.379 -3.115 1.004; O -0.175 -1.850 0.480; H -1.144 -3.654 0.434; H 0.544 -3.703 0.970; H -0.708 -3.061 2.047"}}, {"species": "HfH(OMe)3", "name": "hydridotrimethoxohafnium", "formula": "C3H10HfO3", "spin": "singlet", "starts_relaxed": {"by the learned potential": 32, "by DFT, until clearly higher": 1}, "in_PBE0-D3(BJ)": {"bonds_to_the_centre": [{"ligand": "H", "count": 1, "distances_Å": {"Hf–H": 1.851}, "bond_order": 0.82, "relaxed_force_constant_N_per_m": 164, "ligand's_intrinsic_charge_e": -0.36}, {"ligand": "OMe", "count": 3, "distances_Å": {"Hf–O": 1.904}, "bond_order": 1.02, "relaxed_force_constant_N_per_m": 418, "ligand's_intrinsic_charge_e": -0.36}], "angles_degrees": {"H–Hf–O": [105], "O–Hf–O": [113]}, "centre's_charge_e": {"intrinsic": 1.45, "Bader": 2.54}, "dipole_moment_D": 2.69, "highest_filled_level_eV": -7.58, "orbital_gap_eV": 7.27, "zero_point_energy_kJ_per_mol": 342.3, "entropy_at_298_K_J_per_mol_K": 470, "strongest_harmonic_infrared_bands_[cm⁻¹,km/mol]": [[576, 304], [1221, 1328], [1696, 309], [3013, 320], [3082, 204]], "atoms_Å": "Hf 0.000 0.000 0.000; H -0.645 -1.471 -0.921; C 1.922 -1.091 2.434; O 1.100 -0.710 1.383; H 2.919 -0.651 2.329; H 1.503 -0.771 3.393; H 2.029 -2.180 2.454; C -2.576 1.659 1.191; O -1.543 0.902 0.658; H -2.684 2.606 0.652; H -2.390 1.884 2.247; H -3.521 1.114 1.119; C 1.710 1.853 -2.109; O 0.972 1.016 -1.285; H 2.730 1.973 -1.730; H 1.768 1.435 -3.118; H 1.248 2.843 -2.174"}}, {"species": "HN=CH2", "name": "methanimine", "formula": "CH3N", "smiles": "C=N", "spin": "singlet"}], "run_times": ["search over shapes, conformers and spins, with the learned potential OrbMol-v2, 3 runs (5 to 22 atoms): 16 to 125 s each on 4 vCPUs (AMD EPYC).", "PBE0-D3(BJ) relaxations and vibrations, in the DFT code, 2 runs (17 to 22 atoms): 128 to 455 s each on 8 vCPUs (AMD EPYC).", "single points in four functionals, with PBE0's charges and bond orders, in the DFT code, 3 runs (17 to 22 atoms): 82 to 235 s each on 8 vCPUs (AMD EPYC).", "PBE0-D3(BJ) relaxations and vibrations, in the DFT code (5 atoms): 31 s on 4 vCPUs (AMD EPYC).", "single points in four functionals, with PBE0's charges and bond orders, in the DFT code (5 atoms): 21 s on 4 vCPUs (AMD EPYC).", "PBE0 single points without and with spin–orbit coupling, in the DFT code, 3 runs (17 to 22 atoms): 7 to 23 s each on 8 vCPUs (AMD EPYC).", "CCSD(T) in a triple-zeta basis, and MP2 in a quadruple-zeta one, in the DFT code, 2 runs (22 atoms): 27 to 28 s each on one H200.", "CCSD(T) in a triple-zeta basis, and MP2 in a quadruple-zeta one, in the DFT code (17 atoms): 307 s on 16 vCPUs (AMD EPYC).", "PBE0 single points without and with spin–orbit coupling, in the DFT code (5 atoms): 6 s on 4 vCPUs (AMD EPYC).", "CCSD(T) in a triple-zeta basis, and MP2 in a quadruple-zeta one, in the DFT code (5 atoms): 10 s on 4 vCPUs (AMD EPYC).", "search for the saddle point, with the learned potential OrbMol-v2 (22 atoms): 684 s on 4 vCPUs (AMD EPYC).", "PBE0-D3(BJ) saddle search and vibrations, in the DFT code (22 atoms): 1,411 s on 8 vCPUs (AMD EPYC)."]}